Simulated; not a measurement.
{"formula": "Ti2Mo", "space_group": "C2/m", "property": "optical response and colour of a metal", "method": {"name": "r²SCAN", "program": "dft", "known_error": "In our tests on 21 metals, its reflectance near 633 nm missed the measured one by 4 percentage points in the median, but by 19 to 28 in copper, TiN and AuAl₂, and in an earlier test by 38 in VN."}, "notes": ["The spectrum is that of independent particles, without local fields or spin–orbit coupling. The free electrons' damping isn't calculated, but taken as 0.1 eV. The transitions between bands are smeared by 0.1 eV, and their lifetimes, which would smooth peaks and dips, are left out.", "A reflectance is a flat surface's at normal incidence, and the colour is that of its mirror reflection in daylight. They and ε are means over polarisations. The film is free-standing and has that mean ε, and the sunlight is AM1.5G. The sphere is far smaller than the wavelength, and a value for a range is a mean over photon energy. The dip is the lowest clear local minimum from 390 to 750 nm, and its place is only rough.", "The lowest plasmon is taken as the first energy at which ε₁ rises through zero with an ε₂ under 2, or under 5 if that zero is sharp. The strongest peak of energy loss can lie far higher. Over 8 eV ε₁ often grazes zero, so the plasmon can be many eV wide, and another zero could have counted. Its energy hasn't been tested against measurement."], "structure": {"cell": {"a": 9.656, "b": 4.46, "c": 5.567, "beta": 125.16}, "sites": [["Ti", "4i", 0.0241, 0, 0.2711], ["Ti", "4i", 0.3255, 0, 0.8977], ["Mo", "4i", 0.3453, 0, 0.419]], "relaxed_in": "r²SCAN", "starting_structure": "a guess, made by putting other elements into another crystal's structure, and relaxing or resizing it with learned potentials"}, "values": {"unscreened_plasma_energy_of_free_electrons_eV": 3.6, "least_unscreened_plasma_energy_over_polarisations_eV": 3.34, "polarisation_of_plasmon_and_onset": "in the direction in which the crystal conducts best", "lowest_plasmon_eV": 10.02, "interband_onset_eV": null, "reflectance_percent": {"450 nm": 53, "550 nm": 52, "633 nm": 56, "650 nm": 57}, "permittivity_at_633_nm": {"ε1": -0.87, "ε2": 22}, "dip_in_reflectance": {"wavelength_nm": 550, "reflectance_percent": 52}, "interband_ε2": {"0.5 eV": 104, "0.75 eV": 66, "1 eV": 44, "1.25 eV": 33, "1.5 eV": 30, "2 eV": 21, "3 eV": 21, "5 eV": 10}, "plasmonic_quality_−ε1/ε2_at_633_nm": 0.04, "colour_CIELAB": {"L*": 78, "a*": 2, "b*": 0, "C*": 2}, "sunlight_absorbed_by_an_opaque_piece_percent": 39, "daylight_through_a_10_nm_film_percent": 20, "width_of_hyperbolic_range_eV": 0.0, "absorption_of_a_small_sphere_in_water_um2_per_um3": {"400 to 700 nm": 11, "700 to 1350 nm": 4.3}, "mean_interband_ε2_from_800_to_2500_nm": 50}, "ground_state": {"method": "r²SCAN", "program": "dft", "energy_above_hull_meV_per_atom": 0, "magnetic_order": "none"}, "notes_on_the_results": {"notes": ["The free electrons' plasma energy is 3.60 eV (3.9 at 18° from c, 3.5 at 54° from a and 3.3 along b). The plasmon is given for light polarised in the direction in which the crystal conducts best. That polarisation's ε₁ first rises through zero at 2.03 eV, but with an ε₂ of 20 that is too damped to count as a plasmon. The lowest zero that is sharp, or has little loss, is the plasmon at 10.02 eV.", "Up to 8 eV, the mean ε₂ of the transitions between bands has a local peak of 4.9 at 7.3 eV. For light polarised in the direction in which the crystal conducts best, the ε₂ of the transitions between bands is already over 1 at 0.3 eV, the lowest energy that is looked at, so no onset is given. A clear window, in which it stays under 1 just above the plasmon, is looked for only where the plasmon lies under 5 eV.", "At 633 nm, by axis, ε is −1.6 + 20i along a, −1.4 + 23i along b and 0.40 + 23i perpendicular to the ab plane. Depending on the polarisation, the reflectance runs from 55 to 57%, a contrast of 2 points.", "The absorption of a small sphere of it in water has no strong, clear peak between 0.5 and 5 eV, but rises to 36 μm² per μm³ by 5 eV. The sphere's plasmon needs ε₁ near −3.5 and a small ε₂.", "From 1.31 eV to 1.67 eV, ε₁ is negative for one polarisation and positive for another, and that is the widest of several such stretches. But to count as hyperbolic it has to be larger in size than ε₂ in both, and no such range is 0.05 eV wide. Within that stretch it comes nearest at 1.48 eV, where ε is −9.8 + 25i at 5° from c and 4.6 + 31i nearly perpendicular to the bc plane."]}, "run_times": {"this_property": ["r²SCAN single point with independent-particle optics (6 atoms, 576 k-points, 60 empty bands): 44 min on 4 vCPUs (AMD EPYC)."]}}